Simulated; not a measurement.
{"formula": "Ca3MoO6", "space_group": "C2/m", "property": "band gap under pressure", "method": {"name": "r²SCAN, from cells of slightly less and more volume with the shape and atoms relaxed, at 0 K", "program": "dft", "known_error": "In our tests of r²SCAN on nine mostly stiff crystals without moments, the gap's dE/d ln V was on average 1.0 eV from the measured one and its dE/dP 7 meV per GPa, though a soft crystal's error per GPa can be many times that."}, "notes": ["The remaining notes are on the crystal's structure and ground state.", "The gap in r²SCAN is typically 20 to 30% too narrow, by our tests."], "caution": "The crystal's structure or ground state is in some doubt; see the notes after the results.", "structure": {"cell": {"a": 9.689, "b": 5.7, "c": 5.658, "beta": 123.59}, "sites": [["Ca", "2a", 0, 0, 0], ["Ca", "4i", 0.2466, 0, 0.7164], ["Mo", "2d", 0, 0.5, 0.5], ["O", "4i", 0.2816, 0, 0.1576], ["O", "8j", 0.0704, 0.2651, 0.3455]], "relaxed_in": "r²SCAN", "starting_structure": "a calculated one from the Alexandria database"}, "values": {"gap_slope_with_pressure_meV_per_GPa": 19.1, "gap_slope_with_log_volume_eV": -2.4, "least_direct_gap_slope_with_log_volume_eV": -2.64, "hydrostatic_bulk_modulus_GPa": 126}, "ground_state": {"method": "r²SCAN", "program": "dft", "energy_above_hull_meV_per_atom": 44, "band_gap_eV": 2.71, "magnetic_order": "none"}, "notes_on_the_results": {"notes": ["With 2% less and more volume (steps of 0.02 in ln V), and the shape and atoms relaxed, the pressure changes by +2.63 and −2.39 GPa, which is a bulk modulus of 126 GPa. Each 1% of volume changes a by 0.36%, b by 0.38% and c by 0.20%, and the angles too.", "The r²SCAN gap changes by +48 meV when squeezed and by −47 meV when stretched, so dE/d ln V is −2.40 eV and dE/dP is 19.1 meV per GPa.", "The least direct gap changes by +53 meV when squeezed and by −52 meV when stretched, so its dE/d ln V is −2.64 eV and its dE/dP is 21.0 meV per GPa.", "The remaining notes are on the crystal's structure and ground state.", "The crystal lies 44 meV per atom above another structure of this formula, one from Alexandria in space group R-3."]}, "run_times": {"this_property": ["r²SCAN relaxation in a fixed cell, 7 runs (10 atoms, 300 k-points): from 6 s (2 steps) to 15 s (4 steps) on 16 vCPUs (AMD EPYC), summing to 76 s.", "r²SCAN single point with band energies, 3 runs (10 atoms, 4×4×4 k-mesh): from 11 s (bands at 63 k-points) to 13 s (bands at 75 k-points) on 4 vCPUs (AMD EPYC), summing to 36 s.", "Together these used 23 vCPU-minutes."]}}